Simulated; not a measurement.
{"material": "amorphous Ge₃₄As₂₆Se₄₀", "nominal_atomic_percent": {"As": 26.0, "Ge": 34.0, "Se": 40.0}, "how_its_cells_were_made": "A learned potential (a NEP) cooled 6 melts of about 100 atoms (starting temperature 1200 K) at 0.7 K/ps, under 0.3 GPa, and another, PET-MAD, annealed them. VASP, in r²SCAN+rVV10 without spin, then relaxed each glass's atoms and volume at 0 K. The melts were cooled under a load, which was chosen to bring six trial glasses near their measured densities. So fast a quench leaves more disorder than a real glass has, and the composition may really crystallise or unmix.", "cell": "Number 1 of 6. One cell's values scatter about the glass's.", "atoms_in_the_cell": {"As": 26, "Ge": 34, "Se": 40}, "structure": {"method": "A learned potential's quench, last relaxed in r²SCAN+rVV10 by our DFT code.", "cubic_cell_side_angstrom": 13.982, "positions_angstrom": {"As": [[10.79, 7.48, 5.77], [4.84, 7.08, 9.41], [1.73, 5.14, 10.05], [4.77, 3.93, 11.85], [8.36, 9.05, 7.96], [10.42, 5.87, 3.9], [9.0, 9.29, 5.57], [3.3, 12.97, 12.22], [10.45, 0.75, 3.76], [10.41, 9.96, 9.05], [6.06, 4.97, 9.96], [1.85, 10.15, 4.07], [6.04, 10.17, 10.28], [7.35, 7.37, 2.57], [10.4, 3.84, 1.19], [8.47, 4.74, 13.84], [2.69, 6.61, 8.33], [3.94, 9.92, 11.64], [9.52, 7.0, 13.95], [9.76, 7.7, 2.35], [9.55, 5.26, 9.28], [3.13, 3.09, 10.19], [4.96, 3.29, 8.5], [3.97, 7.42, 11.69], [2.42, 12.52, 3.56], [4.27, 0.31, 10.42]], "Ge": [[4.79, 0.73, 4.63], [5.47, 12.42, 9.24], [12.69, 11.97, 2.05], [11.5, 5.57, 13.84], [1.24, 0.21, 13.45], [7.84, 0.63, 2.65], [9.54, 0.65, 8.44], [11.98, 1.46, 5.69], [9.12, 6.77, 7.45], [1.77, 4.42, 4.32], [11.25, 6.73, 10.25], [11.1, 4.1, 7.84], [5.99, 1.74, 11.56], [7.07, 4.98, 1.86], [10.33, 12.6, 4.98], [5.23, 3.18, 3.68], [7.89, 11.85, 5.13], [4.29, 9.78, 3.55], [13.63, 10.25, 13.19], [9.27, 1.69, 11.86], [0.4, 4.15, 8.28], [12.91, 5.77, 7.2], [13.65, 6.7, 0.13], [1.62, 12.13, 10.62], [12.82, 6.0, 3.37], [7.11, 7.79, 4.98], [0.53, 3.3, 0.72], [3.64, 4.72, 7.09], [1.09, 12.48, 1.42], [6.34, 9.05, 0.53], [9.05, 11.78, 10.08], [5.59, 11.76, 2.4], [10.92, 1.61, 0.06], [2.16, 12.47, 6.95]], "Se": [[8.0, 11.68, 2.64], [7.46, 11.44, 11.8], [4.55, 12.62, 6.96], [13.4, 11.86, 11.48], [2.32, 1.85, 1.05], [2.42, 10.05, 9.77], [7.67, 3.41, 3.56], [4.86, 4.19, 1.52], [4.32, 8.15, 1.84], [6.21, 7.47, 12.55], [4.28, 5.29, 4.87], [11.89, 11.03, 4.07], [5.16, 8.96, 5.63], [1.7, 10.17, 6.45], [1.55, 5.27, 13.91], [1.03, 13.52, 8.75], [10.15, 8.67, 11.09], [5.21, 11.32, 0.15], [7.42, 0.99, 13.32], [7.2, 5.87, 6.41], [7.71, 2.22, 9.95], [7.29, 0.5, 5.14], [0.34, 6.41, 5.28], [1.64, 10.32, 0.47], [13.83, 7.82, 2.22], [5.14, 0.16, 2.2], [13.29, 3.66, 2.81], [1.84, 3.09, 6.57], [12.67, 2.59, 8.89], [11.59, 10.66, 0.36], [12.21, 0.39, 2.18], [12.04, 4.94, 11.61], [1.1, 13.7, 5.17], [10.44, 13.63, 10.7], [13.06, 2.36, 13.05], [10.02, 2.96, 6.14], [11.37, 13.31, 7.09], [7.79, 12.67, 8.2], [13.87, 8.11, 12.21], [12.97, 7.56, 8.78]]}}, "density": {"method": "The volume that VASP's r²SCAN+rVV10 gave after the learned potential's quench.", "known_error": "It was about 4% under the measured density in 32 chalcogenide glasses and films.", "g_per_cm3": 4.6}, "thermal_conductivity": {"method": "Calculated by the harmonic theory of Allen and Feldman, in r²SCAN+rVV10 without spin, by our plane-wave PAW DFT code. That relaxed the cell's atoms again at its volume, to 0.003 eV/Å, and found its force constants by perturbation theory, at 300 eV and Γ. They were interpolated to 4×4×4 wavevectors, with the long-ranged forces of the Born charges. A mode's diffusivity sums its couplings to the others by the heat flux, and we gave that sum's delta function a Gaussian's standard deviation of 0.44 meV, which is four spacings of the lower half of the modes. The modes have Bose–Einstein statistics, and the structure is frozen at every temperature. Anharmonicity, the long free paths of sound waves, any electrons' heat and a film's interfaces are left out.", "known_error": "It usually reads low, and it failed its check on changes. For about 35 chalcogenide glasses and films at room temperature, it gave a median of about 0.75 of the measured value, and 0.6 to 1.15 for eight in ten. Most bulk selenides read about 0.7, as did Ge₂Sb₂Te₅, the best-measured film, while one laboratory's films and two Te-rich glasses mostly read high. It followed the changes among bulk Ge–Ga–Se glasses, but among like tellurides it did worse than assuming none. Other temperatures are unchecked, and many such glasses soften or crystallise below 600 K.", "at_300_k_w_per_m_k": 0.176, "along_x_y_and_z_at_300_k_w_per_m_k": [0.157, 0.179, 0.192], "by_temperature_w_per_m_k": {"100 K": 0.156, "150 K": 0.167, "200 K": 0.172, "250 K": 0.175, "300 K": 0.176, "400 K": 0.177, "500 K": 0.178, "600 K": 0.178}}, "dielectric_response": {"method": "Perturbation theory in r²SCAN+rVV10 by our DFT code, on one shifted k-point, with the ions' part from the harmonic modes at Γ. One soft mode can dominate that part in a cell.", "known_error": "These weren't checked against measurements, and defect levels in a quenched cell's gap can inflate them. In 99 chalcogenide cells the electronic constant was a median 6% above that of a method in VASP, and the static one 9%. In this cell, the program warned that the k-points may be too few for this response.", "electronic_dielectric_constant": 11.5, "static_dielectric_constant": 18.2, "mean_born_charges_e": {"As": -0.03, "Ge": 2.09, "Se": -1.76}}, "run_times": ["r²SCAN+rVV10 relaxation, perturbation theory with a field and Allen–Feldman sums in our DFT code (100 atoms): 1,038 s on 16 vCPUs (AMD EPYC)."]}